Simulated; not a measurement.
{"formula": "Au(SeO3)Br", "space_group": "P-1", "property": "electric field gradients and quadrupole couplings", "method": {"name": "r²SCAN+rVV10", "program": "dft", "known_error": "These runs use's own PAW data, which differ from the ground state's."}, "notes": ["The gradients are for atoms at rest. Vzz is the tensor's principal value of largest size. A coupling is the size of eQVzz/h, for the isotope's tabulated quadrupole moment Q (Stone, IAEA, INDC(NDS)-0833, 2021). A site's number counts its element's sites in the structure's order.", "Spin–orbit coupling is left out, which can move the gradients at and beside Au. In our tests it moved some heavy elements' by next to nothing, and Bi's in Bi₂Se₃ by over half.", "The remaining notes are on the crystal's structure and ground state.", "In our tests on compounds of Rh, Ir, Pd, Pt or Au with oxygen or a halogen, the gap in r²SCAN+rVV10 was typically 30 to 50% narrower than HSE06's, which may itself be too wide."], "caution": "Some of these results are doubtful; see the notes after them.", "structure": {"cell": {"a": 4.237, "b": 9.807, "c": 10.668, "alpha": 82.11, "beta": 88.76, "gamma": 86.96}, "sites": [["Au", "1a", 0, 0, 0], ["Au", "1b", 0, 0, 0.5], ["Au", "2i", 0.007, 0.5843, 0.1813], ["Se", "2i", 0.2099, 0.7118, 0.899], ["Se", "2i", 0.3024, 0.1278, 0.7336], ["Br", "2i", 0.2906, 0.206, 0.4326], ["Br", "2i", 0.3554, 0.4938, 0.6514], ["O", "2i", 0.0273, 0.7686, 0.2385], ["O", "2i", 0.0774, 0.4006, 0.1238], ["O", "2i", 0.0842, 1.0028, 0.6829], ["O", "2i", 0.0918, 0.171, 0.0701], ["O", "2i", 0.3397, 0.6496, 0.0474], ["O", "2i", 0.3683, 0.0403, 0.8821]], "relaxed_in": "r²SCAN+rVV10", "starting_structure": "a guess, made by putting other elements into another crystal's structure, and relaxing or resizing it with learned potentials"}, "values": {"sites": {"Au1": {"Vzz_1e21_V_per_m2": -4.16, "asymmetry": 0.79, "Vzz_axis": "at 23° to its shortest bond (to O)", "isotope": "197Au", "quadrupole_coupling_size_MHz": 55.0, "highest_NQR_line_MHz": 30.2}, "Au2": {"Vzz_1e21_V_per_m2": 3.16, "asymmetry": 0.66, "Vzz_axis": "at 21° to its shortest bond (to O)", "isotope": "197Au", "quadrupole_coupling_size_MHz": 41.8, "highest_NQR_line_MHz": 22.3}, "Au3": {"Vzz_1e21_V_per_m2": -3.42, "asymmetry": 0.22, "Vzz_axis": "at 87° to its shortest bond (to O)", "isotope": "197Au", "quadrupole_coupling_size_MHz": 45.2, "highest_NQR_line_MHz": 22.8}, "Se1": {"Vzz_1e21_V_per_m2": -34.4, "asymmetry": 0.1}, "Se2": {"Vzz_1e21_V_per_m2": -33.7, "asymmetry": 0.13}, "Br1": {"Vzz_1e21_V_per_m2": 57.4, "asymmetry": 0.09, "isotope": "79Br", "quadrupole_coupling_size_MHz": 429, "highest_NQR_line_MHz": 215}, "Br2": {"Vzz_1e21_V_per_m2": 62.2, "asymmetry": 0.03, "isotope": "79Br", "quadrupole_coupling_size_MHz": 464, "highest_NQR_line_MHz": 232}, "O1": {"Vzz_1e21_V_per_m2": -14.4, "asymmetry": 0.96, "isotope": "17O", "quadrupole_coupling_size_MHz": 8.94, "highest_NQR_line_MHz": 2.38}, "O2": {"Vzz_1e21_V_per_m2": 14.8, "asymmetry": 1.0, "isotope": "17O", "quadrupole_coupling_size_MHz": 9.18, "highest_NQR_line_MHz": 2.43}, "O3": {"Vzz_1e21_V_per_m2": 14.4, "asymmetry": 0.9, "isotope": "17O", "quadrupole_coupling_size_MHz": 8.89, "highest_NQR_line_MHz": 2.39}, "O4": {"Vzz_1e21_V_per_m2": -15.3, "asymmetry": 0.9, "isotope": "17O", "quadrupole_coupling_size_MHz": 9.46, "highest_NQR_line_MHz": 2.54}, "O5": {"Vzz_1e21_V_per_m2": 13.7, "asymmetry": 0.78, "isotope": "17O", "quadrupole_coupling_size_MHz": 8.5, "highest_NQR_line_MHz": 2.33}, "O6": {"Vzz_1e21_V_per_m2": 14.5, "asymmetry": 0.83, "isotope": "17O", "quadrupole_coupling_size_MHz": 8.97, "highest_NQR_line_MHz": 2.44}}}, "ground_state": {"method": "r²SCAN+rVV10", "program": "dft", "energy_above_hull_meV_per_atom": 0, "magnetic_order": "none"}, "notes_on_the_results": {"notes": ["By Löwdin's projections in the DFT code, Au1's d orbitals hold 8.98 electrons, and dxy + dx²−y² − (dxz + dyz)/2 − dz² is +0.20, with z along the axis of Vzz; Au2's d orbitals hold 9.17 electrons, and dxy + dx²−y² − (dxz + dyz)/2 − dz² is +0.38, with z along the axis of Vzz; Au3's d orbitals hold 9.08 electrons, and dxy + dx²−y² − (dxz + dyz)/2 − dz² is −0.59, with z along the axis of Vzz. These counts move charge from anions to cations, so they compare only between sites with like neighbours, and to about 0.03 electron. A positive imbalance makes Vzz more positive, but uneven p orbitals, which aren't counted, often outweigh it.", "The gradient at Au1, Au2 and Au3 is less sure than the known error says. Those of linear gold(I) were 11 to 38% too small, and those of square-planar gold(III) up to 1.9 mm/s off, most of all where the measured one is near zero.", "Where the asymmetry is near 1, Vzz's sign and axis say little."]}, "run_times": {"this_property": ["r²SCAN+rVV10 single point with electric field gradients (24 atoms, 96 k-points): 79 s on 4 vCPUs (Intel Xeon).", "r²SCAN+rVV10 single point (24 atoms, 96 k-points): 44 s on 16 vCPUs (Intel Xeon).", "Together these used 17 vCPU-minutes."]}}